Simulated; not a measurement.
{"formula": "CaCN2", "space_group": "P2_1/c", "property": "Bader charges", "method": {"name": "r²SCAN, with Bader's analysis of the density", "program": "our DFT code", "known_error": "In our tests on over 100 crystals, our DFT code's and VASP's mean charges of an element differed by 0.01 e in the median, and by about 0.3 e at most, in perchlorates, where our DFT code's match a calculation with all the electrons."}, "notes": ["A Bader charge is not an oxidation state: in a salt it's usually smaller, and in an alloy it also counts how the atoms share the space.", "Our own script averages the atoms' charges, and gives any maximum of the density on a bond between two like atoms of a non-metal or metalloid to those atoms.", "The remaining notes are on the crystal's structure and ground state.", "The gap in r²SCAN is typically 20 to 30% too narrow, by our tests."], "values": {"mean_charges_e": {"Ca": 1.6, "C": 1.71, "N": -1.66}, "mean_basin_volumes_Å3": {"Ca": 12.9, "C": 6.6, "N": 18.4}}, "structure": {"cell": {"a": 6.183, "b": 6.081, "c": 6.698, "beta": 116.68}, "sites": [["Ca", "4e", 0.2347, 0.1388, 0.2638], ["C", "4e", 0.2211, 0.6399, 0.1522], ["N", "4e", 0.0702, 0.7193, 0.6319], ["N", "4e", 0.3701, 0.0025, 0.6704]], "relaxed_in": "r²SCAN", "starting_structure": "a calculated one from the Alexandria database"}, "ground_state": {"method": "r²SCAN", "program": "our DFT code", "energy_above_hull_meV_per_atom": 67, "magnetic_order": "none"}, "notes_on_the_results": {"notes": ["The remaining notes are on the crystal's structure and ground state.", "The crystal lies 67 meV per atom above another structure of this formula, a measured one (COD 1539973) in space group R-3m."]}, "run_times": {"this_property": ["Our DFT code, r²SCAN single point with Bader charges (16 atoms, 180 k-points): 9 s on 16 vCPUs (Intel Xeon)."]}}